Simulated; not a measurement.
{"formula": "Cs2UOBr5", "space_group": "I4mm", "property": "effective masses", "method": {"name": "r²SCAN+U without spin–orbit coupling or phonons, as the bare bands' conductivity masses, averaged over each edge's carriers at 300 K", "program": "The DFT code and BoltzTraP2 26.3.1"}, "notes": ["The distance to the next band is the least at one k-point, among the states within 0.1 eV of the edge.", "The masses are averaged over magnetic domains.", "The moments are held in their order, which a real crystal may have lost at 300 K. Another order, even of nearly the same energy, can halve or double a heavy mass.", "Values are capped at 50 mₑ. A heavier mass is only rough, and the interpolation's noise can make it far too light.", "These masses can depend strongly on the U, and with the same U two codes differed by a quarter in one of our tests. Real carriers in such a crystal may hop as small polarons, which are left out.", "In reality an actinide's 5f bands are much changed by spin–orbit coupling and by correlation, which are left out, so the figures for any edge that is made of them are only a rough guide.", "The remaining notes are on the crystal's structure and ground state.", "The ground state's moments on uranium are the spins alone, without the orbital moments that spin–orbit coupling brings. The real moments on uranium, and their order, may be quite different, or they may vanish.", "In our tests on UO₂, CeO₂ and CeF₃, the gap in r²SCAN+U was about 1 to 3 eV too narrow (against the measured gaps in Chen and Kaltsoyannis, J. Phys. Chem. C 126, 11426, 2022; Lukens et al., Chemical Science, 2023; and Itoh et al., Journal of Luminescence, 2009).", "With spin–orbit coupling a gap in r²SCAN+U is usually too narrow, so it needn't be nearer the real one than the gap without.", "r²SCAN+U can choose the wrong magnetic order, or give one to a crystal that really has none."], "caution": "Some of these results are doubtful; see the notes after them.", "values": {"electron_mass_mₑ": "over 50", "electron_density_of_states_mass_mₑ": 28, "effective_density_of_conduction_states_at_300_K_per_cm3": 3.7e+21, "distance_to_the_next_conduction_band_of_its_spin_eV": 0.0, "hole_mass_mₑ": "over 50", "hole_density_of_states_mass_mₑ": 24, "effective_density_of_valence_states_at_300_K_per_cm3": 2.9e+21, "distance_to_the_next_valence_band_of_its_spin_eV": 0.5}, "structure": {"cell": {"a": 7.978, "c": 10.63}, "sites": [["Cs", "4b", 0, 0.5, 0], ["U", "2a", 0, 0, 0.24], ["O", "2a", 0, 0, 0.0704], ["Br", "2a", 0, 0, 0.498], ["Br", "8c", 0.249, 0.249, 0.2497]], "relaxed_in": "r²SCAN+U (U = 1 eV on uranium)", "starting_structure": "a calculated one from the Alexandria database"}, "ground_state": {"method": "r²SCAN+U", "program": "dft", "energy_above_hull_meV_per_atom": 27, "magnetic_order": "antiferromagnetic", "kind_of_order_is_decided_in_this_method": false}, "notes_on_the_results": {"notes": ["Electrons: 240 mₑ in all directions. Their density-of-states mass, with all bands and valleys, is 28.0 mₑ. At the edge's own wavevector, the next band of its spin lies 0.03 eV higher. Among the states within 0.1 eV of the edge, that vertical distance falls to zero.", "Holes: over 100000 mₑ in all directions. Their density-of-states mass, with all bands and valleys, is 23.6 mₑ. At the edge's own wavevector, the next band of its spin lies 0.70 eV lower. Among the states within 0.1 eV of the edge, that vertical distance falls to about 0.50 eV.", "The magnetic cell is twice as large as the crystal's primitive cell. That folds the bands, so the next band can be the same one, brought from another wavevector.", "The interpolation failed our checks on a uniform k-mesh of 96 points, so these masses are from one of 216, with any finer points near the band edges.", "The remaining notes are on the crystal's structure and ground state.", "The magnetic order is undecided, since the lowest states are too close to rank with confidence. The spins lie 7.8 Å or more apart and hardly couple, so they would be paramagnetic at all but the lowest temperatures.", "The gap depends on the order: in r²SCAN+U and on the same k-points, another state, with a net moment of 1.0 μB per formula unit, has a gap that is 0.06 eV narrower."], "on_the_method": {"known_error": "We have no test on magnets or on bands as narrow as its electrons' and holes', whose masses depend strongly on the functional and the U, and whose real carriers often hop as small polarons."}}, "run_times": {"this_property": ["r²SCAN+U single point with band energies, 8 runs (18 atoms, 64 k-points, spin-polarised): from 52 s (bands at 50 k-points) to 9.5 min (bands at 320 k-points) on 16 vCPUs, summing to 30 min.", "BoltzTraP2, band interpolation and Boltzmann transport, 2 runs (18 atoms, 8 bands): 2 s (50 irreducible k-points) and 3 s (24 irreducible k-points) on 4 vCPUs (Intel Xeon).", "Together these used 7.9 vCPU-hours."]}}